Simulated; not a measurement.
{"material": "amorphous SiO₂/largely crystalline HfO₂ with an oxide layer of 75% Lu and 25% V", "family": "dipole layers between amorphous silica and largely crystalline hafnia", "design": {"dopant": "Lu", "codopant": "V", "share": 25}, "added_cations_1e14_per_cm2": {"Lu": 5.44, "V": 1.81}, "method": "Learned potentials made this structure. NEP89 quenched the two films, and PET-MAD relaxed them, and then, with every mass set to 25 u, melted the middle of the stack at 5000 K, held it at 3200 K for 4.5 ps, cooled it to 1400 K in 9 ps and then to 100 K, and relaxed it. r²SCAN at 500 eV (PAW, Γ point, dipole correction) then relaxed it for up to 12 steps, towards 0.12 eV/Å. Atoms tagged 0 stayed where the potentials put them, and those tagged 2 moved as one body. The undoped stacks' and crystalline oxides' values were calculated beforehand in the DFT code, with the same PAW files. A threshold shift is the vacuum step of a blank, which is the same stack with a layer of HfO₂, less this stack's.", "check_against_measurements": "This method missed its check: for six elements, differences between mean shifts were 0.32 V off, where 0.25 was allowed and predicting no change gives 0.44. That supports a large change's direction, and not its size. The other quantities are unchecked. No measured shift was compared for Lu. No measured shift was compared for V.", "limits": "There is no silicon channel, gate metal or fixed charge, and the layer was put at the interface by hand. The potentials have no explicit long-range electrostatics. PET-MAD's energies favour large dipoles more than r²SCAN's do, so it probably exaggerates differences between layers. The slab's free faces can set its gap. The melt's height is fixed by an assumed volume for each oxide, which the added thickness mostly repeats.", "note": "This is one small glass. Its step scatters from glass to glass by 0.6 to 1.2 V, depending on the layer, so only the mean of many is a prediction. A state's shares are as the DFT code divides it among the atoms, and another division would give other shares.", "zero_of_the_shifts": "The blank only adds HfO₂ to HfO₂, which should shift nothing, yet its vacuum step lies 0.26 ± 0.05 V from that of the stack with no layer, for an unknown cause. So the zero of these shifts is unsure by about that much, and those from the blank were mostly more negative than the measured ones. This layer's mean shift is negative from the blank and positive from the stack with no layer, so the calculation doesn't show which way it moves a threshold.", "threshold_shift_of_all_cells_V": {"mean": -0.107, "standard_error": 0.081, "cells": 127, "mean_from_the_stack_with_no_layer": 0.166}, "r2SCAN": {"vacuum_step_hafnia_less_silica_eV": -1.636, "slab_gap_eV": 2.539, "highest_filled_state_shares": {"O": 0.89, "Si": 0.0, "Hf": 0.03, "Lu": 0.07, "V": 0.0}, "lowest_empty_state_shares": {"O": 0.28, "Si": 0.02, "Hf": 0.0, "Lu": 0.01, "V": 0.69}, "threshold_shift_V": -0.044, "largest_force_left_eV_per_angstrom": 0.104, "dopants": {"Lu": {"effective_coordination_number": 5.31, "oxygen_bond_angstrom": 2.215, "share_of_its_oxygens_on_Si": 0.5, "share_of_its_oxygens_on_Hf": 0.61}, "V": {"effective_coordination_number": 3.85, "oxygen_bond_angstrom": 1.698, "share_of_its_oxygens_on_Si": 0.5, "share_of_its_oxygens_on_Hf": 0.25}}, "Si_O_Si_bridges": 37, "oxygens_on_one_Si": 22, "O_O_bonds": 0}, "structure_from_the_learned_potentials": {"cell_angstrom": [10.5, 10.5, 30.0], "elements": "O O Si O O Si O Si Si O O O Si O O O O O O O O O O Si O O O O O Si Si O Si Si O O O O Si O O O O Si Si O Si Si Si O O Si Si O Si O O O Si O O O Si O Si O O Si O O O Si O O Hf O O O Hf O Hf O O O O O O Hf O O Hf O O O O O Hf O Hf O Hf O Hf O Hf Hf O Hf Hf Hf O Hf O O Hf O O Hf O Hf O Hf O O O O O O O O Hf Hf O Hf O O O O Hf O Hf O O O Lu V O O O Lu Lu O O O O O O Lu V O O O O O Lu Lu", "tags": "1011100100000111101111000110011001011110001000101000001011010010000110101212212112111221121111211222112222122221212121221122122111121112222112121111111111111111111111", "positions_angstrom": [[1.901, 9.649, 16.413], [4.267, 9.809, 9.081], [4.695, 1.407, 10.994], [1.096, 1.769, 15.947], [4.588, 2.671, 12.043], [1.011, 0.326, 7.033], [6.202, 9.382, 7.16], [7.4, 2.509, 10.488], [4.406, 6.244, 7.502], [1.91, 1.123, 5.932], [3.037, 5.492, 7.893], [6.726, 3.792, 5.472], [10.164, 8.204, 6.921], [1.068, 6.277, 10.352], [6.74, 7.389, 11.581], [0.356, 8.559, 12.865], [8.764, 1.899, 16.22], [7.624, 4.59, 7.891], [2.011, 9.603, 10.816], [0.298, 0.491, 12.493], [6.138, 1.49, 10.265], [3.29, 1.311, 10.196], [8.337, 10.475, 8.151], [10.288, 6.881, 9.462], [7.386, 8.302, 9.199], [1.921, 3.924, 9.619], [7.91, 2.726, 11.981], [5.408, 3.419, 7.754], [9.9, 5.67, 8.456], [1.293, 9.727, 12.294], [3.226, 9.124, 17.201], [10.489, 1.35, 7.739], [3.357, 1.663, 6.459], [1.42, 4.752, 10.927], [8.288, 2.269, 6.819], [0.182, 3.993, 11.577], [2.682, 4.608, 12.034], [8.811, 10.136, 18.162], [7.909, 8.139, 10.733], [9.252, 4.658, 5.969], [2.946, 2.609, 7.74], [0.332, 9.541, 6.308], [4.336, 3.953, 14.184], [2.288, 4.052, 8.068], [7.985, 3.82, 6.5], [8.599, 2.178, 9.455], [6.578, 7.331, 13.205], [4.647, 9.438, 7.54], [2.808, 10.352, 9.6], [0.233, 6.815, 6.286], [1.908, 10.267, 8.258], [6.268, 4.406, 8.744], [8.918, 1.454, 8.057], [4.84, 5.424, 6.136], [3.32, 3.444, 13.004], [10.433, 8.205, 8.535], [2.298, 2.344, 13.535], [6.615, 3.947, 10.229], [7.622, 9.087, 7.814], [9.157, 7.112, 10.578], [4.16, 0.255, 6.686], [5.475, 5.844, 8.711], [7.586, 1.406, 15.102], [4.175, 7.852, 7.292], [10.364, 5.351, 6.924], [8.543, 8.26, 6.761], [1.026, 4.237, 7.067], [2.788, 6.28, 17.568], [8.366, 9.445, 11.555], [4.233, 2.712, 5.542], [6.493, 5.813, 13.666], [5.255, 3.833, 6.158], [0.637, 9.535, 19.026], [6.668, 0.708, 24.467], [6.382, 9.356, 20.364], [6.671, 4.207, 24.477], [1.417, 0.706, 24.468], [0.316, 0.716, 20.939], [2.712, 9.448, 24.099], [7.35, 7.425, 16.811], [6.826, 2.499, 20.366], [9.438, 2.456, 22.708], [8.184, 8.405, 20.474], [9.331, 9.602, 15.614], [7.717, 8.208, 13.94], [9.11, 7.708, 24.52], [6.716, 5.954, 22.516], [4.565, 0.818, 18.52], [1.943, 4.033, 19.13], [6.713, 9.458, 22.51], [1.702, 3.202, 17.244], [7.957, 0.782, 20.43], [2.884, 1.332, 19.82], [0.017, 7.275, 20.849], [6.717, 2.464, 22.514], [7.956, 4.113, 20.427], [9.42, 9.914, 20.031], [1.465, 5.952, 22.516], [2.715, 2.452, 24.101], [6.669, 7.709, 24.469], [8.534, 6.048, 20.738], [5.556, 5.231, 18.029], [7.964, 9.454, 24.094], [4.185, 9.45, 22.708], [0.051, 0.706, 22.994], [7.965, 2.454, 24.098], [0.537, 1.98, 18.476], [7.965, 5.955, 24.101], [2.714, 5.95, 24.103], [0.05, 7.705, 22.995], [3.858, 7.702, 24.526], [9.154, 9.518, 13.444], [3.863, 4.2, 24.528], [0.154, 4.293, 20.876], [5.299, 7.702, 22.998], [6.572, 2.666, 14.911], [4.187, 5.952, 22.715], [7.66, 9.356, 16.783], [1.416, 7.702, 24.471], [0.054, 4.205, 22.998], [9.247, 3.781, 14.301], [5.009, 5.85, 19.946], [9.109, 0.702, 24.519], [9.436, 9.456, 22.702], [1.199, 6.467, 17.769], [3.857, 0.697, 24.521], [1.467, 2.462, 22.514], [9.366, 5.879, 18.92], [6.903, 6.478, 19.667], [5.353, 0.635, 20.73], [0.903, 5.861, 19.66], [5.304, 4.204, 23.002], [6.744, 0.237, 15.768], [1.24, 2.521, 20.271], [3.102, 4.873, 16.797], [4.19, 2.454, 22.714], [1.463, 9.453, 22.512], [9.113, 4.203, 24.521], [5.299, 0.702, 22.996], [5.879, 2.349, 18.533], [7.549, 5.873, 17.851], [1.42, 4.204, 24.476], [4.796, 10.386, 11.647], [9.437, 5.955, 22.712], [0.134, 0.156, 17.086], [9.118, 3.604, 15.943], [3.157, 6.307, 19.227], [3.524, 7.556, 16.874], [2.604, 9.82, 13.363], [2.139, 9.894, 20.394], [5.08, 3.734, 16.506], [10.494, 4.224, 16.676], [5.262, 4.127, 20.866], [6.149, 9.825, 18.46], [3.585, 2.237, 16.996], [5.136, 8.166, 13.487], [4.803, 0.358, 14.167], [2.834, 0.873, 15.208], [4.378, 9.689, 13.15], [5.159, 7.786, 20.871], [4.253, 10.281, 16.691], [8.452, 0.96, 13.81], [3.416, 9.382, 18.81], [7.679, 4.392, 16.523], [6.321, 3.844, 13.176], [10.022, 2.469, 12.741]]}, "structure_after_r2SCAN": {"cell_angstrom": [10.5, 10.5, 30.0], "elements": "O O Si O O Si O Si Si O O O Si O O O O O O O O O O Si O O O O O Si Si O Si Si O O O O Si O O O O Si Si O Si Si Si O O Si Si O Si O O O Si O O O Si O Si O O Si O O O Si O O Hf O O O Hf O Hf O O O O O O Hf O O Hf O O O O O Hf O Hf O Hf O Hf O Hf Hf O Hf Hf Hf O Hf O O Hf O O Hf O Hf O Hf O O O O O O O O Hf Hf O Hf O O O O Hf O Hf O O O Lu V O O O Lu Lu O O O O O O Lu V O O O O O Lu Lu", "tags": "1011100100000111101111000110011001011110001000101000001011010010000110101212212112111221121111211222112222122221212121221122122111121112222112121111111111111111111111", "positions_angstrom": [[1.795, 9.747, 16.318], [4.267, 9.809, 9.081], [4.684, 1.429, 10.959], [0.979, 1.862, 15.788], [4.56, 2.713, 11.978], [1.011, 0.326, 7.033], [6.202, 9.382, 7.16], [7.407, 2.513, 10.481], [4.406, 6.244, 7.502], [1.91, 1.123, 5.932], [3.037, 5.492, 7.893], [6.726, 3.792, 5.472], [10.164, 8.204, 6.921], [1.088, 6.312, 10.324], [6.733, 7.406, 11.577], [0.343, 8.556, 12.849], [8.686, 1.994, 16.136], [7.624, 4.59, 7.891], [2.005, 9.596, 10.798], [0.323, 0.497, 12.477], [6.134, 1.513, 10.244], [3.276, 1.321, 10.167], [8.337, 10.475, 8.151], [10.288, 6.881, 9.462], [7.386, 8.302, 9.199], [1.908, 3.923, 9.613], [7.94, 2.746, 11.955], [5.408, 3.419, 7.754], [9.9, 5.67, 8.456], [1.289, 9.713, 12.273], [3.122, 9.194, 17.077], [10.489, 1.35, 7.739], [3.357, 1.663, 6.459], [1.416, 4.79, 10.896], [8.288, 2.269, 6.819], [0.177, 4.043, 11.557], [2.692, 4.688, 11.972], [8.719, 10.162, 18.093], [7.912, 8.144, 10.73], [9.252, 4.658, 5.969], [2.946, 2.609, 7.74], [0.332, 9.541, 6.308], [4.312, 4.028, 14.091], [2.288, 4.052, 8.068], [7.985, 3.82, 6.5], [8.599, 2.178, 9.455], [6.568, 7.382, 13.202], [4.647, 9.438, 7.54], [2.808, 10.35, 9.594], [0.233, 6.815, 6.286], [1.908, 10.267, 8.258], [6.268, 4.406, 8.744], [8.918, 1.454, 8.057], [4.84, 5.424, 6.136], [3.306, 3.505, 12.918], [10.433, 8.205, 8.535], [2.252, 2.424, 13.433], [6.616, 3.959, 10.235], [7.622, 9.087, 7.814], [9.159, 7.112, 10.579], [4.16, 0.255, 6.686], [5.475, 5.844, 8.711], [7.549, 1.47, 14.989], [4.175, 7.852, 7.292], [10.364, 5.351, 6.924], [8.543, 8.26, 6.761], [1.026, 4.237, 7.067], [2.637, 6.358, 17.414], [8.364, 9.464, 11.529], [4.233, 2.712, 5.542], [6.462, 5.87, 13.681], [5.255, 3.833, 6.158], [0.558, 9.585, 18.925], [6.525, 0.757, 24.317], [6.264, 9.42, 20.221], [6.528, 4.256, 24.327], [1.273, 0.755, 24.317], [0.17, 0.785, 20.792], [2.569, 9.497, 23.948], [7.174, 7.52, 16.716], [6.722, 2.484, 20.233], [9.295, 2.504, 22.558], [8.013, 8.393, 20.329], [9.251, 9.666, 15.562], [7.726, 8.238, 13.915], [8.966, 7.756, 24.369], [6.573, 6.003, 22.365], [4.45, 0.91, 18.368], [1.789, 4.118, 18.987], [6.57, 9.506, 22.36], [1.578, 3.28, 17.098], [7.818, 0.735, 20.329], [2.747, 1.432, 19.643], [-0.109, 7.375, 20.701], [6.574, 2.513, 22.363], [7.835, 4.092, 20.314], [9.33, 9.861, 19.943], [1.321, 6.001, 22.365], [2.572, 2.5, 23.951], [6.525, 7.758, 24.318], [8.395, 6.029, 20.597], [5.391, 5.301, 17.87], [7.821, 9.503, 23.943], [4.041, 9.499, 22.558], [-0.093, 0.754, 22.843], [7.822, 2.502, 23.947], [0.393, 2.071, 18.324], [7.822, 6.003, 23.95], [2.57, 5.998, 23.952], [-0.093, 7.753, 22.844], [3.715, 7.75, 24.375], [9.15, 9.542, 13.425], [3.72, 4.249, 24.377], [-0.01, 4.371, 20.729], [5.156, 7.751, 22.847], [6.551, 2.728, 14.756], [4.044, 6.001, 22.564], [7.537, 9.438, 16.711], [1.273, 7.75, 24.32], [-0.09, 4.254, 22.848], [9.164, 3.872, 14.194], [4.861, 5.886, 19.804], [8.966, 0.751, 24.368], [9.293, 9.505, 22.552], [1.051, 6.566, 17.608], [3.714, 0.745, 24.37], [1.324, 2.51, 22.364], [9.21, 5.928, 18.775], [6.759, 6.429, 19.555], [5.198, 0.695, 20.588], [0.745, 5.942, 19.488], [5.161, 4.253, 22.851], [6.688, 0.313, 15.646], [1.087, 2.597, 20.115], [2.941, 4.95, 16.64], [4.046, 2.503, 22.564], [1.32, 9.502, 22.361], [8.969, 4.252, 24.371], [5.155, 0.751, 22.845], [5.8, 2.384, 18.405], [7.376, 5.949, 17.712], [1.277, 4.253, 24.326], [4.792, 10.414, 11.617], [9.294, 6.004, 22.561], [0.02, 0.238, 17.0], [9.006, 3.706, 15.834], [3.008, 6.373, 19.068], [3.394, 7.628, 16.732], [2.601, 9.832, 13.33], [2.057, 9.982, 20.268], [4.939, 3.841, 16.306], [10.377, 4.32, 16.572], [5.124, 4.169, 20.716], [6.043, 9.9, 18.317], [3.48, 2.319, 16.846], [5.152, 8.242, 13.508], [4.742, 0.484, 14.105], [2.738, 0.941, 15.107], [4.381, 9.751, 13.14], [5.036, 7.83, 20.719], [4.157, 10.339, 16.557], [8.468, 1.001, 13.742], [3.326, 9.448, 18.685], [7.555, 4.474, 16.393], [6.341, 3.935, 13.049], [10.083, 2.499, 12.752]]}, "run_times": ["melt and quench of 2 cells with the learned potential PET-MAD, 64 runs (166 atoms): 2,154 to 5,784 s each on 4 vCPUs (AMD EPYC, Intel Xeon).", "r²SCAN relaxation, 128 runs (166 atoms): 105 to 1,331 s each on 16 vCPUs (AMD EPYC, Intel Xeon).", "HSE06 single point, 4 runs (166 atoms): 448 to 877 s each on 16 vCPUs (AMD EPYC, Intel Xeon)."]}